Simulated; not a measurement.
{"material": "Be(0001) on KCl(110) (rock salt structure)", "family": "metal films on oxides and halides", "design": {"metal": "Be(0001)", "substrate": "KCl(110)"}, "interface": "Be(0001) on KCl(110) (rock salt structure)", "metal_structure": "hcp", "model": "A clean film on a clean face, at 0 K. It is strained to a common cell with at least six of its atoms to a layer, and never to a smaller one or a multiple of that, even where the two lattices match, so it usually meets the face at many different sites. The work of adhesion is the work to part them, or twice the metal's surface energy if that is less. The contact angle follows from it by the Young–Dupré equation.", "method": "r²SCAN+rVV10 with PAW at 450 eV, in the DFT code. The learned potential PET-MAD searched for the face's reconstruction and the film's placing, and DFT relaxed the lowest that it found, with the ceramic's lower half held and the film's outer layers rigid. There is no dipole correction. Each material's crystal and surface energy, and an insulator's band edges, were calculated once beforehand, and aren't among this design's timed runs.", "check_against_measurements": {"summary": "The work of adhesion was compared with published wetting, mostly read at second hand (Harding 1970, Ogino 1973, Li 1992, Gladkikh 2015, and others). Nearly all is of liquid drops, whose works were divided by 0.78, the median ratio of the liquids' measured tensions to the calculated surface energies. On 46 pairs, changes were 0.73 J/m² off, against 0.84 for predicting none, but changes of substrate alone were no better than predicting none, and Fe, Co and Ni on silica came out about 1 J/m² too low. So the least change is supported only for a change of metal. A single contact angle, fitted to all pairs, does better, at 0.60. Pairs that reacted in the laboratory were left out, though some are allowed here, such as Ti on MgO. The angle was not scored, and the height and the barrier are unchecked. Three pairs that were found later, on Y₂O₃ and BaTiO₃, were missed by 0.4 to 0.6 J/m², and leave those figures nearly as they are. Only 16 of the listed crystals were compared, so the rest are unchecked, as are films of Sb, Bi and compounds.", "properties": {"work of adhesion": {"bar": "missed, with an error in a change of 0.73 J/m² where at most 0.45 was allowed, and 73% of signs right where 80% were needed", "least_change_taken_as_resolved": "0.8 J/m²"}}, "failed": {"a work of adhesion's change between two substrates": "an error in a change of 0.68 J/m², against a bar of 0.45 and 0.60 for predicting no change"}}, "caution": "Some of these results are doubtful; see the notes after them.", "work_of_adhesion_J_per_m2": 0.31, "work_to_part_J_per_m2": 0.31, "work_to_part_before_sides_relax_J_per_m2": 0.53, "work_to_part_by_PET_MAD_J_per_m2": 0.14, "given_back_as_sides_relax_J_per_m2": {"film": 0.17, "ceramic": 0.05}, "contact_angle_degrees": 148, "metal_surface_energy_J_per_m2": 1.99, "ceramic_surface_energy_mean_of_both_faces_J_per_m2": 0.36, "first_layer_above_highest_ceramic_atom_angstrom": 2.72, "first_layer_to_nearest_ceramic_atom": {"Be–K": {"least_angstrom": 3.31, "mean_angstrom": 3.87, "film_atoms": 12, "film_atoms_near_the_least": 6, "near_means_within_angstrom": 0.35}, "Be–Cl": {"least_angstrom": 2.13, "mean_angstrom": 3.69, "film_atoms": 12, "film_atoms_near_the_least": 1, "near_means_within_angstrom": 0.35}}, "in_the_top_angstrom_of_a_cell_of_the_bare_face": "1 Cl and 1 K", "area_angstrom2": 55.0, "film_principal_strains": [0.0619, -0.0246], "angle_as_laid_between_film_shortest_in_plane_bond_and_face_shortest_repeat_degrees": 0.0, "k_mesh": [6, 2, 1], "electron_barrier_with_HSE06_edges_eV": 3.38, "ceramic_HSE06_gap_on_its_mesh_eV": 6.6, "barrier_range_over_the_middle_atoms_eV": 0.83, "barrier_definition": "The bulk's HSE06 conduction edge, lined up on the electrostatic potential at the slab's middle atoms, less the slab's r²SCAN+rVV10 Fermi level. The range is the span of those atoms' line-ups. That span is between single sites of a thin, relaxed slab, and isn't the mean's error. In 173 test designs the innermost atoms alone moved the mean by at most about 0.25 eV.", "bulk_HSE06_and_r2SCAN_edges_seconds_on_16_CPUs": 6, "structure_relaxed_by_PET_MAD": {"cell_angstrom": [[4.409, 0.0, 0.0], [0.0, 12.47, 0.0], [0.0, 0.0, 26.117]], "elements": ["K", "K", "Cl", "Cl", "K", "K", "Cl", "Cl", "K", "K", "Cl", "Cl", "K", "K", "Cl", "Cl", "Be", "Be", "Be", "Be", "Be", "Be", "Be", "Be", "Be", "Be", "Be", "Be", "Be", "Be", "Be", "Be", "Be", "Be", "Be", "Be", "Be", "Be", "Be", "Be", "Be", "Be", "Be", "Be", "Be", "Be", "Be", "Be", "Be", "Be", "Be", "Be", "Be", "Be", "Be", "Be", "Be", "Be", "Be", "Be", "Be", "Be", "Be", "Be"], "positions_angstrom": [[2.203, 3.114, 5.544], [2.203, 9.35, 5.544], [2.207, 12.466, 5.5], [2.207, 6.231, 5.5], [0.0, 0.0, 7.645], [0.0, 6.235, 7.645], [0.0, 3.118, 7.645], [0.0, 9.353, 7.645], [2.226, 3.088, 10.041], [2.207, 9.326, 9.863], [2.186, 0.039, 9.917], [2.188, 6.141, 9.923], [-0.037, -0.179, 12.104], [-0.032, 6.331, 12.118], [4.487, 3.048, 12.504], [4.417, 9.313, 11.874], [0.151, 3.024, 14.696], [2.352, 3.062, 15.24], [1.273, 5.126, 15.209], [0.155, 7.179, 15.266], [3.45, 5.128, 15.227], [2.359, 7.183, 15.211], [1.259, 9.254, 15.189], [0.158, 11.332, 15.248], [3.453, 9.255, 15.182], [2.36, 11.334, 15.205], [1.266, 13.385, 15.219], [3.464, 13.386, 15.24], [1.256, 2.28, 17.008], [3.456, 2.286, 17.006], [2.357, 4.369, 17.046], [1.257, 6.439, 17.044], [0.155, 4.341, 16.987], [3.457, 6.443, 17.046], [2.357, 8.524, 17.036], [1.26, 10.595, 17.037], [0.152, 8.531, 17.028], [3.458, 10.595, 17.034], [2.358, 12.676, 17.039], [0.156, 12.681, 17.05], [0.152, 3.029, 18.832], [2.357, 3.029, 18.832], [1.255, 5.107, 18.832], [0.152, 7.186, 18.832], [3.459, 5.107, 18.832], [2.357, 7.186, 18.832], [1.255, 9.264, 18.832], [0.152, 11.342, 18.832], [3.459, 9.264, 18.832], [2.357, 11.342, 18.832], [1.255, 13.421, 18.832], [3.459, 13.421, 18.832], [1.255, 2.336, 20.616], [3.459, 2.336, 20.616], [2.357, 4.414, 20.616], [1.255, 6.493, 20.616], [0.152, 4.414, 20.616], [3.459, 6.493, 20.616], [2.357, 8.571, 20.616], [1.255, 10.65, 20.616], [0.152, 8.571, 20.616], [3.459, 10.65, 20.616], [2.357, 12.728, 20.616], [0.152, 12.728, 20.616]]}, "structure_relaxed_by_DFT": {"cell_angstrom": [[4.409, 0.0, 0.0], [0.0, 12.47, 0.0], [0.0, 0.0, 26.117]], "elements": ["K", "K", "Cl", "Cl", "K", "K", "Cl", "Cl", "K", "K", "Cl", "Cl", "K", "K", "Cl", "Cl", "Be", "Be", "Be", "Be", "Be", "Be", "Be", "Be", "Be", "Be", "Be", "Be", "Be", "Be", "Be", "Be", "Be", "Be", "Be", "Be", "Be", "Be", "Be", "Be", "Be", "Be", "Be", "Be", "Be", "Be", "Be", "Be", "Be", "Be", "Be", "Be", "Be", "Be", "Be", "Be", "Be", "Be", "Be", "Be", "Be", "Be", "Be", "Be"], "positions_angstrom": [[2.203, 3.114, 5.544], [2.203, 9.35, 5.544], [2.207, 12.466, 5.5], [2.207, 6.231, 5.5], [0.0, 0.0, 7.645], [0.0, 6.235, 7.645], [0.0, 3.118, 7.645], [0.0, 9.353, 7.645], [2.235, 3.094, 9.98], [2.204, 9.329, 9.832], [2.202, 0.05, 9.929], [2.204, 6.137, 9.931], [-0.002, -0.178, 12.057], [0.002, 6.332, 12.061], [4.502, 3.062, 12.443], [4.409, 9.313, 11.837], [0.149, 3.052, 14.577], [2.35, 3.086, 15.258], [1.27, 5.146, 15.204], [0.154, 7.192, 15.25], [3.444, 5.149, 15.215], [2.358, 7.198, 15.205], [1.261, 9.269, 15.191], [0.155, 11.344, 15.24], [3.455, 9.268, 15.179], [2.358, 11.34, 15.198], [1.261, 13.397, 15.217], [3.457, 13.395, 15.226], [1.257, 2.262, 17.017], [3.451, 2.265, 17.013], [2.357, 4.365, 17.051], [1.256, 6.434, 17.038], [0.154, 4.328, 16.966], [3.459, 6.436, 17.042], [2.357, 8.516, 17.035], [1.258, 10.592, 17.036], [0.153, 8.521, 17.028], [3.458, 10.591, 17.034], [2.357, 12.668, 17.032], [0.153, 12.678, 17.045], [0.152, 3.028, 18.832], [2.357, 3.028, 18.832], [1.255, 5.107, 18.832], [0.152, 7.185, 18.832], [3.459, 5.107, 18.832], [2.357, 7.185, 18.832], [1.255, 9.264, 18.832], [0.152, 11.342, 18.832], [3.459, 9.264, 18.832], [2.357, 11.342, 18.832], [1.255, 13.42, 18.832], [3.459, 13.42, 18.832], [1.255, 2.336, 20.617], [3.459, 2.336, 20.617], [2.357, 4.414, 20.617], [1.255, 6.492, 20.617], [0.152, 4.414, 20.617], [3.459, 6.492, 20.617], [2.357, 8.571, 20.617], [1.255, 10.649, 20.617], [0.152, 8.571, 20.617], [3.459, 10.649, 20.617], [2.357, 12.728, 20.617], [0.152, 12.728, 20.617]]}, "notes_on_the_results": {"warnings": ["The ceramic's top, from which the height is taken, is at its highest Cl, and 0.39 Å above the bare face's. Of the atoms in its outer 1 Å, 1 of 2 Cl has risen by 0.41 Å and 1 of 2 Cl has sunk by 0.21 Å. The rest have kept their heights within 0.1 Å."]}, "run_times": ["search of a film's placings with PET-MAD (64 atoms): 71 s on 16 vCPUs (AMD EPYC).", "r²SCAN+rVV10 relaxation of a slab, 5 runs (16 to 64 atoms): 26 to 73 s each on 16 vCPUs (AMD EPYC, Intel Xeon).", "r²SCAN+rVV10 levels of a slab (64 atoms): 49 s on 16 vCPUs (Intel Xeon)."]}